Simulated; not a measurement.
{"formula": "ScPd5S", "space_group": "P4/mmm", "property": "surface energy and work function", "of": {"face": "(0 0 1)", "termination": "half a plane of S, with 2 Pd at 1.47 Å beneath it as cut"}, "method": {"name": "r²SCAN on a slab", "program": "dft", "known_error": "In our r²SCAN tests, work functions were 0.2 eV too low on average and up to 0.7 (37 faces of 16 crystals), and five elements' mean surface energies within 21% of measurement; compounds' are untested."}, "notes": ["The surface stress is rough: in our test on one face of a metal, it went from 0.8 to 1.9 N/m with the mesh and the thickness.", "The cut leaves half of one plane on each side, and a face that ends in a whole plane can have very different values.", "The cut breaks 25.1 Pd–S (2.48 Å) and 12.6 Pd–Pd (2.95 Å) bonds per nm², for the two new faces together.", "The slab is bare and stoichiometric. A learned potential (PET-OMat) chose its cut and starting positions, from which r²SCAN relaxed it. A reconstruction may have been missed, and no other thickness was tried."], "structure": {"cell": {"a": 3.989, "c": 6.898}, "sites": [["Sc", "1a", 0, 0, 0], ["Pd", "1c", 0.5, 0.5, 0], ["Pd", "4i", 0, 0.5, 0.2862], ["S", "1d", 0.5, 0.5, 0.5]], "relaxed_in": "r²SCAN", "starting_structure": "a calculated one, made by putting other elements into a structure from the Materials Project or the Crystallography Open Database and relaxing it with the learned potential PET-OMat", "slab": {"atoms": 28, "thickness_A": 13.8, "surface_cell": {"a": 5.64, "b": 5.64, "gamma": 90.0}}}, "values": {"surface_energy_J_per_m2": 0.58, "work_function_eV": 5.34, "tensile_surface_stress_averaged_over_directions_N_per_m": 1.7, "outer_atoms_move_out_from_slab_middle_A": {"S": -0.32}}, "ground_state": {"method": "r²SCAN", "program": "dft", "energy_above_hull_meV_per_atom": 71, "magnetic_order": "none"}, "run_times": {"this_property": ["The learned potential PET-OMat, first guess at the structure, which DFT may not use (7 atoms): 11 s on 4 vCPUs (AMD EPYC).", "The learned potential PET-OMat, screening and relaxations of candidate slabs, 3 runs (at most 112 atoms): from 42 s (1 face) to 2.9 min (13 faces) on 16 vCPUs, summing to 4.3 min.", "r²SCAN relaxation in a fixed cell, 5 runs (cell with vacuum): from 38 s (28 atoms, 49 k-points, 4 steps) to 1.9 min (28 atoms, 60 k-points, 5 steps) on 16 vCPUs, summing to 5.7 min.", "r²SCAN single point, 8 runs: from 10 s (14 atoms, 10×10×10 k-mesh) to 2.8 min (56 atoms, 56 k-points, cell with vacuum) on 16 vCPUs, summing to 8.4 min.", "r²SCAN single point, 2 runs (7 atoms): 76 s (1,904 k-points) and 1.9 min (1,862 k-points) on 4 vCPUs (Intel Xeon).", "Together these used 5.1 vCPU-hours.", "These runs were for 5 cuts of its faces together."]}}